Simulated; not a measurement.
{"series": "Wet etching of Si(OH)F₂–OSiH₃, with 3 further water molecules", "what_changes": "the etchant", "about": "These values are gathered from the members' own records, and the series may have further members that aren't given here. A pair of members is compared in the methods that have both. The methods disagree on it if two put it in opposite orders, each by more than any stated margin, and it's otherwise too close to tell if one is within that margin. Signs are counted likewise. A percentage is null where the mean size is within the margin. Agreement between methods doesn't show that they're right.", "quantities": [{"quantity": "the free-energy barrier at 25 °C, in kJ/mol, as the largest rise from the separate reactants, their complex or an intermediate", "methods_and_checks": ["Each cluster is a free molecule, whose name gives the bond that breaks after a dash, or as atoms 1 and 2 of its SMILES, and one step's rate isn't a film's etch rate. The functionals' values are def2-TZVPD single points by PySCF 2.15.1, in SMD water unless another continuum is named, on B3LYP-D4's structures, which a learned potential proposed, and with B3LYP-D4's vibrations. Any CCSD(T) is Psi4 1.11's DLPNO, with MP2's correction to the basis limit and ωB97M-V's solvation. The separate reactants are the cluster alone, and the etchant with its waters, each at 1 mol/L but for water, which is pure. Every method's barrier is along the path whose top is the lowest found by ωB97M-V, though it may start from a minimum beside that path, and every method's highest free energy is on that same path, which needn't be the lowest by the other methods. These calculations missed their check against measurements. ωB97M-V's barriers are 13 kJ/mol (17%) off on average for molecules in water, and order 49 of 53 clearly different pairs rightly, but its differences are about as far off as the measured ones are large. Against films' etch rates it's 27 kJ/mol (30%) off for Si, Ge and their compounds, and 44 (54%) too low for metals' oxides. It orders only 24 of 35 clear pairs of films rightly, and wrongly makes nitride faster than silica in dilute HF, and Ge slower than Si in H₂O₂.", {"for": ["OH⁻", "H₃O⁺ (hydrolysis)", "water, helped by HF", "water, helped by F⁻", "water, helped by H₂PO₄⁻", "water, helped by H₂SO₄", "water, helped by NH₃", "water, helped by NH₄⁺", "water, helped by ethylenediamine", "OH⁻ with N(CH₃)₄⁺", "water, helped by acetic acid"], "about": "Water's own path also runs in such a bath, so a barrier above water's doesn't mean that this etchant slows the step."}, {"for": ["H₃O⁺ (hydrolysis)"], "about": "H₃O⁺ has to stay beside the bond, and one of its own few waters attacks, so its barrier is probably higher than in a bath. "}, {"for": ["two HF", "HF with H₃O⁺", "F⁻ with NH₄⁺", "HF₂⁻ with NH₄⁺", "HF with HCl", "HF with acetic acid", "H₃PO₄ with H₃O⁺", "H₂SO₄", "water, helped by H₂SO₄", "HCl", "OH⁻ with N(CH₃)₄⁺"], "about": "The etchant's parts start together, and the cost of bringing them together from a dilute bath is left out."}], "members": [{"member": "water", "note": "Associative.", "ωB97M-V": 41.1, "PBE0-D3(BJ)": 44.3, "r²SCAN-D4": 37.7, "CCSD(T)": 50.2, "ωB97M-V in C-PCM": 45.1}, {"member": "OH⁻", "note": "Associative.", "ωB97M-V": 62.2, "PBE0-D3(BJ)": 55.2, "r²SCAN-D4": 50.8, "LC-ωPBE-D3(BJ)": 63.4, "CCSD(T)": 64.2, "ωB97M-V in C-PCM": 56.4}, {"member": "H₃O⁺ (hydrolysis)", "note": "Associative.", "PBE0-D3(BJ)": 72.1, "r²SCAN-D4": 65.9, "LC-ωPBE-D3(BJ)": 73.9, "CCSD(T)": 82.8, "ωB97M-V in C-PCM": 83.0}, {"member": "HF", "note": "Associative.", "ωB97M-V": 35.2, "PBE0-D3(BJ)": 38.0, "r²SCAN-D4": 29.0, "LC-ωPBE-D3(BJ)": 38.4, "CCSD(T)": 46.0, "ωB97M-V in C-PCM": 42.0}, {"member": "F⁻", "note": "Associative.", "ωB97M-V": 69.1, "PBE0-D3(BJ)": 67.2, "r²SCAN-D4": 57.9, "LC-ωPBE-D3(BJ)": 65.4, "CCSD(T)": 81.4, "ωB97M-V in C-PCM": 69.2}, {"member": "HF₂⁻", "note": "Associative.", "ωB97M-V": 35.7, "PBE0-D3(BJ)": 42.7, "r²SCAN-D4": 29.3, "LC-ωPBE-D3(BJ)": 45.8, "CCSD(T)": 49.4, "ωB97M-V in C-PCM": 34.3}, {"member": "two HF", "note": "Associative. Its zero leaves out the coming together of HF and HF from a dilute bath, whose free energy is +4 kJ/mol by ωB97M-V at 1 mol/L, from three waters round each. Its record lists a doubt.", "ωB97M-V": 36.3, "PBE0-D3(BJ)": 39.9, "r²SCAN-D4": 30.4, "LC-ωPBE-D3(BJ)": 39.6, "CCSD(T)": 47.0, "ωB97M-V in C-PCM": 50.1}, {"member": "H₂F₃⁻", "note": "Associative.", "ωB97M-V": 27.3, "PBE0-D3(BJ)": 29.5, "r²SCAN-D4": 27.7, "LC-ωPBE-D3(BJ)": 32.1, "ωB97M-V in C-PCM": 31.7}, {"member": "HF with H₃O⁺", "note": "Associative. Its zero leaves out the coming together of HF and H₃O⁺ from a dilute bath, whose free energy is +21 kJ/mol by ωB97M-V at 1 mol/L, from three waters round each.", "ωB97M-V": 45.9, "PBE0-D3(BJ)": 52.1, "r²SCAN-D4": 43.7, "LC-ωPBE-D3(BJ)": 53.3, "CCSD(T)": 53.6, "ωB97M-V in C-PCM": 58.2}, {"member": "F⁻ with NH₄⁺", "note": "Associative. Its zero leaves out the coming together of F⁻ and NH₄⁺ from a dilute bath, whose free energy is −6 kJ/mol by ωB97M-V at 1 mol/L, from three waters round each. Its record lists a doubt.", "ωB97M-V": 59.9, "PBE0-D3(BJ)": 59.5, "r²SCAN-D4": 45.3, "LC-ωPBE-D3(BJ)": 59.0, "CCSD(T)": 79.2, "ωB97M-V in C-PCM": 68.2}, {"member": "HF₂⁻ with NH₄⁺", "note": "Associative. Its zero leaves out the coming together of HF₂⁻ and NH₄⁺ from a dilute bath, whose free energy is +11 kJ/mol by ωB97M-V at 1 mol/L, from three waters round each.", "ωB97M-V": 38.2, "PBE0-D3(BJ)": 47.3, "r²SCAN-D4": 36.8, "LC-ωPBE-D3(BJ)": 43.6, "ωB97M-V in C-PCM": 42.0}, {"member": "HF with HCl", "note": "Associative. Its zero leaves out the coming together of Cl⁻, H₃O⁺ and HF from a dilute bath, whose free energy is +45 kJ/mol by ωB97M-V at 1 mol/L, from three waters round each.", "ωB97M-V": 45.3, "PBE0-D3(BJ)": 51.3, "r²SCAN-D4": 42.3, "LC-ωPBE-D3(BJ)": 52.7, "CCSD(T)": 50.3, "ωB97M-V in C-PCM": 53.2}, {"member": "HF with acetic acid", "note": "Associative. Its zero leaves out the coming together of C₂H₄O₂ and HF from a dilute bath, whose free energy is +5 kJ/mol by ωB97M-V at 1 mol/L, from three waters round each.", "ωB97M-V": 37.4, "PBE0-D3(BJ)": 38.4, "r²SCAN-D4": 27.0, "LC-ωPBE-D3(BJ)": 38.2, "ωB97M-V in C-PCM": 50.6}, {"member": "water, helped by HF", "note": "Associative.", "ωB97M-V": 51.8, "PBE0-D3(BJ)": 53.4, "r²SCAN-D4": 47.9, "LC-ωPBE-D3(BJ)": 55.0, "CCSD(T)": 65.1, "ωB97M-V in C-PCM": 62.3}, {"member": "water, helped by F⁻", "note": "Associative.", "ωB97M-V": 61.1, "PBE0-D3(BJ)": 57.3, "r²SCAN-D4": 56.5, "LC-ωPBE-D3(BJ)": 63.2, "CCSD(T)": 68.6, "ωB97M-V in C-PCM": 56.3}, {"member": "H₃PO₄", "note": "Associative.", "ωB97M-V": 48.3, "PBE0-D3(BJ)": 49.0, "r²SCAN-D4": 44.2, "LC-ωPBE-D3(BJ)": 50.7, "CCSD(T)": 58.6, "ωB97M-V in C-PCM": 52.4}, {"member": "H₂PO₄⁻", "note": "Associative.", "ωB97M-V": 37.8, "PBE0-D3(BJ)": 32.9, "r²SCAN-D4": 31.1, "LC-ωPBE-D3(BJ)": 32.8, "ωB97M-V in C-PCM": 35.2}, {"member": "H₃PO₄ with H₃O⁺", "note": "Associative. Its zero leaves out the coming together of H₃PO₄ and H₃O⁺ from a dilute bath, whose free energy is +10 kJ/mol by ωB97M-V at 1 mol/L, from three waters round each.", "ωB97M-V": 69.7, "PBE0-D3(BJ)": 67.4, "r²SCAN-D4": 66.8, "LC-ωPBE-D3(BJ)": 73.3, "ωB97M-V in C-PCM": 92.2}, {"member": "water, helped by H₂PO₄⁻", "note": "Associative.", "ωB97M-V": 35.7, "PBE0-D3(BJ)": 35.0, "r²SCAN-D4": 34.3, "LC-ωPBE-D3(BJ)": 38.6, "ωB97M-V in C-PCM": 36.4}, {"member": "H₂SO₄", "note": "Associative. Its zero leaves out the coming together of HSO₄⁻ and H₃O⁺ from a dilute bath, whose free energy is +21 kJ/mol by ωB97M-V at 1 mol/L, from three waters round each.", "ωB97M-V": 69.5, "PBE0-D3(BJ)": 73.1, "r²SCAN-D4": 67.8, "LC-ωPBE-D3(BJ)": 75.2, "ωB97M-V in C-PCM": 70.0}, {"member": "water, helped by H₂SO₄", "note": "Associative. Its zero leaves out the coming together of HSO₄⁻ and H₃O⁺ from a dilute bath, whose free energy is +13 kJ/mol by ωB97M-V at 1 mol/L, from three waters round each.", "ωB97M-V": 51.3, "PBE0-D3(BJ)": 56.3, "r²SCAN-D4": 50.2, "LC-ωPBE-D3(BJ)": 56.5, "ωB97M-V in C-PCM": 52.2}, {"member": "HCl", "note": "Associative. Its zero leaves out the coming together of Cl⁻ and H₃O⁺ from a dilute bath, whose free energy is +22 kJ/mol by ωB97M-V at 1 mol/L, from three waters round each.", "ωB97M-V": 82.1, "PBE0-D3(BJ)": 89.3, "r²SCAN-D4": 89.0, "LC-ωPBE-D3(BJ)": 84.9, "CCSD(T)": 84.5, "ωB97M-V in C-PCM": 83.5}, {"member": "NH₃", "note": "Associative.", "ωB97M-V": 78.0, "PBE0-D3(BJ)": 75.0, "r²SCAN-D4": 69.4, "LC-ωPBE-D3(BJ)": 73.5, "CCSD(T)": 87.3, "ωB97M-V in C-PCM": 83.8}, {"member": "water, helped by NH₃", "note": "Associative.", "ωB97M-V": 63.9, "PBE0-D3(BJ)": 55.6, "r²SCAN-D4": 52.2, "LC-ωPBE-D3(BJ)": 64.5, "ωB97M-V in C-PCM": 58.6}, {"member": "water, helped by NH₄⁺", "note": "Associative.", "ωB97M-V": 58.7, "PBE0-D3(BJ)": 55.9, "r²SCAN-D4": 46.7, "LC-ωPBE-D3(BJ)": 60.2, "ωB97M-V in C-PCM": 65.1}, {"member": "water, helped by ethylenediamine", "note": "Associative.", "ωB97M-V": 49.5, "PBE0-D3(BJ)": 41.5, "r²SCAN-D4": 40.7, "LC-ωPBE-D3(BJ)": 46.3, "ωB97M-V in C-PCM": 53.5}, {"member": "OH⁻ with N(CH₃)₄⁺", "note": "Associative. Its zero leaves out the coming together of C₄H₁₂N⁺ and OH⁻ from a dilute bath, whose free energy is +6 kJ/mol by ωB97M-V at 1 mol/L, from three waters round each.", "ωB97M-V": 59.1, "PBE0-D3(BJ)": 57.8, "r²SCAN-D4": 49.5, "LC-ωPBE-D3(BJ)": 60.7, "ωB97M-V in C-PCM": 59.4}, {"member": "NH₂O⁻", "note": "Associative.", "ωB97M-V": 74.1, "PBE0-D3(BJ)": 70.0, "r²SCAN-D4": 66.1, "LC-ωPBE-D3(BJ)": 70.0, "CCSD(T)": 77.2, "ωB97M-V in C-PCM": 77.1}, {"member": "NH₂OH, by its O", "note": "Associative.", "ωB97M-V": 64.0, "PBE0-D3(BJ)": 65.7, "r²SCAN-D4": 57.1, "LC-ωPBE-D3(BJ)": 60.8, "CCSD(T)": 77.9, "ωB97M-V in C-PCM": 70.7}, {"member": "H₂O₂, keeping its O–O bond", "note": "Associative.", "ωB97M-V": 67.1, "PBE0-D3(BJ)": 71.9, "r²SCAN-D4": 61.8, "LC-ωPBE-D3(BJ)": 75.1, "CCSD(T)": 79.7, "ωB97M-V in C-PCM": 69.8}, {"member": "acetic acid", "note": "Associative.", "ωB97M-V": 72.8, "PBE0-D3(BJ)": 78.1, "r²SCAN-D4": 71.4, "LC-ωPBE-D3(BJ)": 78.5, "ωB97M-V in C-PCM": 75.9}, {"member": "water, helped by acetic acid", "note": "Associative.", "ωB97M-V": 45.9, "PBE0-D3(BJ)": 46.0, "r²SCAN-D4": 39.4, "LC-ωPBE-D3(BJ)": 46.1, "ωB97M-V in C-PCM": 49.6}]}, {"quantity": "the path's highest free energy above the separate reactants at 25 °C, in kJ/mol", "methods_and_checks": ["Each cluster is a free molecule, whose name gives the bond that breaks after a dash, or as atoms 1 and 2 of its SMILES, and one step's rate isn't a film's etch rate. The functionals' values are def2-TZVPD single points by PySCF 2.15.1, in SMD water unless another continuum is named, on B3LYP-D4's structures, which a learned potential proposed, and with B3LYP-D4's vibrations. Any CCSD(T) is Psi4 1.11's DLPNO, with MP2's correction to the basis limit and ωB97M-V's solvation. The separate reactants are the cluster alone, and the etchant with its waters, each at 1 mol/L but for water, which is pure. Every method's barrier is along the path whose top is the lowest found by ωB97M-V, though it may start from a minimum beside that path, and every method's highest free energy is on that same path, which needn't be the lowest by the other methods. These calculations missed their check against measurements. ωB97M-V's barriers are 13 kJ/mol (17%) off on average for molecules in water, and order 49 of 53 clearly different pairs rightly, but its differences are about as far off as the measured ones are large. Against films' etch rates it's 27 kJ/mol (30%) off for Si, Ge and their compounds, and 44 (54%) too low for metals' oxides. It orders only 24 of 35 clear pairs of films rightly, and wrongly makes nitride faster than silica in dilute HF, and Ge slower than Si in H₂O₂.", {"for": ["OH⁻", "H₃O⁺ (hydrolysis)", "water, helped by HF", "water, helped by F⁻", "water, helped by H₂PO₄⁻", "water, helped by H₂SO₄", "water, helped by NH₃", "water, helped by NH₄⁺", "water, helped by ethylenediamine", "OH⁻ with N(CH₃)₄⁺", "water, helped by acetic acid"], "about": "Water's own path also runs in such a bath, so a barrier above water's doesn't mean that this etchant slows the step."}, {"for": ["H₃O⁺ (hydrolysis)"], "about": "H₃O⁺ has to stay beside the bond, and one of its own few waters attacks, so its barrier is probably higher than in a bath. "}, {"for": ["two HF", "HF with H₃O⁺", "F⁻ with NH₄⁺", "HF₂⁻ with NH₄⁺", "HF with HCl", "HF with acetic acid", "H₃PO₄ with H₃O⁺", "H₂SO₄", "water, helped by H₂SO₄", "HCl", "OH⁻ with N(CH₃)₄⁺"], "about": "The etchant's parts start together, and the cost of bringing them together from a dilute bath is left out."}], "members": [{"member": "water", "ωB97M-V": 41.1, "PBE0-D3(BJ)": 44.3, "r²SCAN-D4": 37.7, "CCSD(T)": 50.2, "ωB97M-V in C-PCM": 45.1}, {"member": "OH⁻", "ωB97M-V": 17.6, "PBE0-D3(BJ)": 19.4, "r²SCAN-D4": 11.7, "LC-ωPBE-D3(BJ)": 22.4, "CCSD(T)": 25.7, "ωB97M-V in C-PCM": 10.9}, {"member": "H₃O⁺ (hydrolysis)", "PBE0-D3(BJ)": 72.1, "r²SCAN-D4": 65.9, "LC-ωPBE-D3(BJ)": 73.9, "CCSD(T)": 82.8, "ωB97M-V in C-PCM": 83.0}, {"member": "HF", "ωB97M-V": 35.2, "PBE0-D3(BJ)": 38.0, "r²SCAN-D4": 29.0, "LC-ωPBE-D3(BJ)": 38.4, "CCSD(T)": 46.0, "ωB97M-V in C-PCM": 42.0}, {"member": "F⁻", "ωB97M-V": 53.4, "PBE0-D3(BJ)": 58.1, "r²SCAN-D4": 40.5, "LC-ωPBE-D3(BJ)": 58.4, "CCSD(T)": 69.7, "ωB97M-V in C-PCM": 48.1}, {"member": "HF₂⁻", "ωB97M-V": 35.7, "PBE0-D3(BJ)": 42.7, "r²SCAN-D4": 23.9, "LC-ωPBE-D3(BJ)": 45.8, "CCSD(T)": 49.4, "ωB97M-V in C-PCM": 34.0}, {"member": "two HF", "ωB97M-V": 36.3, "PBE0-D3(BJ)": 39.9, "r²SCAN-D4": 30.4, "LC-ωPBE-D3(BJ)": 39.6, "CCSD(T)": 47.0, "ωB97M-V in C-PCM": 50.1}, {"member": "H₂F₃⁻", "ωB97M-V": 24.9, "PBE0-D3(BJ)": 29.5, "r²SCAN-D4": 15.6, "LC-ωPBE-D3(BJ)": 32.1, "ωB97M-V in C-PCM": 31.7}, {"member": "HF with H₃O⁺", "ωB97M-V": 45.9, "PBE0-D3(BJ)": 52.1, "r²SCAN-D4": 43.7, "LC-ωPBE-D3(BJ)": 53.3, "CCSD(T)": 53.6, "ωB97M-V in C-PCM": 58.2}, {"member": "F⁻ with NH₄⁺", "ωB97M-V": 58.1, "PBE0-D3(BJ)": 59.5, "r²SCAN-D4": 41.3, "LC-ωPBE-D3(BJ)": 59.0, "CCSD(T)": 79.2, "ωB97M-V in C-PCM": 60.7}, {"member": "HF₂⁻ with NH₄⁺", "ωB97M-V": 32.0, "PBE0-D3(BJ)": 43.1, "r²SCAN-D4": 26.0, "LC-ωPBE-D3(BJ)": 40.5, "ωB97M-V in C-PCM": 36.9}, {"member": "HF with HCl", "ωB97M-V": 45.3, "PBE0-D3(BJ)": 51.3, "r²SCAN-D4": 42.3, "LC-ωPBE-D3(BJ)": 52.7, "CCSD(T)": 50.3, "ωB97M-V in C-PCM": 53.2}, {"member": "HF with acetic acid", "ωB97M-V": 37.4, "PBE0-D3(BJ)": 38.4, "r²SCAN-D4": 27.0, "LC-ωPBE-D3(BJ)": 38.2, "ωB97M-V in C-PCM": 50.6}, {"member": "water, helped by HF", "ωB97M-V": 51.8, "PBE0-D3(BJ)": 53.4, "r²SCAN-D4": 47.3, "LC-ωPBE-D3(BJ)": 55.0, "CCSD(T)": 65.1, "ωB97M-V in C-PCM": 62.3}, {"member": "water, helped by F⁻", "ωB97M-V": 58.3, "PBE0-D3(BJ)": 57.3, "r²SCAN-D4": 49.3, "LC-ωPBE-D3(BJ)": 63.2, "CCSD(T)": 68.6, "ωB97M-V in C-PCM": 47.4}, {"member": "H₃PO₄", "ωB97M-V": 48.3, "PBE0-D3(BJ)": 49.0, "r²SCAN-D4": 44.2, "LC-ωPBE-D3(BJ)": 50.7, "CCSD(T)": 58.6, "ωB97M-V in C-PCM": 52.4}, {"member": "H₂PO₄⁻", "ωB97M-V": 36.1, "PBE0-D3(BJ)": 32.3, "r²SCAN-D4": 26.8, "LC-ωPBE-D3(BJ)": 30.7, "ωB97M-V in C-PCM": 30.2}, {"member": "H₃PO₄ with H₃O⁺", "ωB97M-V": 69.7, "PBE0-D3(BJ)": 67.4, "r²SCAN-D4": 66.8, "LC-ωPBE-D3(BJ)": 73.3, "ωB97M-V in C-PCM": 92.2}, {"member": "water, helped by H₂PO₄⁻", "ωB97M-V": 35.7, "PBE0-D3(BJ)": 35.0, "r²SCAN-D4": 31.2, "LC-ωPBE-D3(BJ)": 36.5, "ωB97M-V in C-PCM": 33.4}, {"member": "H₂SO₄", "ωB97M-V": 69.5, "PBE0-D3(BJ)": 73.1, "r²SCAN-D4": 67.8, "LC-ωPBE-D3(BJ)": 75.2, "ωB97M-V in C-PCM": 70.0}, {"member": "water, helped by H₂SO₄", "ωB97M-V": 51.3, "PBE0-D3(BJ)": 56.3, "r²SCAN-D4": 50.2, "LC-ωPBE-D3(BJ)": 56.5, "ωB97M-V in C-PCM": 52.2}, {"member": "HCl", "ωB97M-V": 82.1, "PBE0-D3(BJ)": 89.3, "r²SCAN-D4": 89.0, "LC-ωPBE-D3(BJ)": 84.9, "CCSD(T)": 84.5, "ωB97M-V in C-PCM": 83.5}, {"member": "NH₃", "ωB97M-V": 56.3, "PBE0-D3(BJ)": 55.9, "r²SCAN-D4": 43.5, "LC-ωPBE-D3(BJ)": 50.7, "CCSD(T)": 74.6, "ωB97M-V in C-PCM": 64.5}, {"member": "water, helped by NH₃", "ωB97M-V": 42.0, "PBE0-D3(BJ)": 36.9, "r²SCAN-D4": 28.2, "LC-ωPBE-D3(BJ)": 43.6, "ωB97M-V in C-PCM": 42.4}, {"member": "water, helped by NH₄⁺", "ωB97M-V": 58.7, "PBE0-D3(BJ)": 55.9, "r²SCAN-D4": 46.7, "LC-ωPBE-D3(BJ)": 60.2, "ωB97M-V in C-PCM": 65.1}, {"member": "water, helped by ethylenediamine", "ωB97M-V": 16.8, "PBE0-D3(BJ)": 10.2, "r²SCAN-D4": 3.4, "LC-ωPBE-D3(BJ)": 12.0, "ωB97M-V in C-PCM": 21.3}, {"member": "OH⁻ with N(CH₃)₄⁺", "ωB97M-V": 10.7, "PBE0-D3(BJ)": 14.5, "r²SCAN-D4": 6.0, "LC-ωPBE-D3(BJ)": 17.4, "ωB97M-V in C-PCM": -3.9}, {"member": "NH₂O⁻", "ωB97M-V": 14.9, "PBE0-D3(BJ)": 20.4, "r²SCAN-D4": 10.6, "LC-ωPBE-D3(BJ)": 17.6, "CCSD(T)": 26.6, "ωB97M-V in C-PCM": 15.7}, {"member": "NH₂OH, by its O", "ωB97M-V": 57.1, "PBE0-D3(BJ)": 59.8, "r²SCAN-D4": 44.6, "LC-ωPBE-D3(BJ)": 52.5, "CCSD(T)": 77.9, "ωB97M-V in C-PCM": 70.1}, {"member": "H₂O₂, keeping its O–O bond", "ωB97M-V": 67.1, "PBE0-D3(BJ)": 71.9, "r²SCAN-D4": 61.8, "LC-ωPBE-D3(BJ)": 75.1, "CCSD(T)": 79.7, "ωB97M-V in C-PCM": 69.8}, {"member": "acetic acid", "ωB97M-V": 72.8, "PBE0-D3(BJ)": 78.1, "r²SCAN-D4": 71.4, "LC-ωPBE-D3(BJ)": 78.5, "ωB97M-V in C-PCM": 75.9}, {"member": "water, helped by acetic acid", "ωB97M-V": 45.9, "PBE0-D3(BJ)": 46.0, "r²SCAN-D4": 39.4, "LC-ωPBE-D3(BJ)": 46.1, "ωB97M-V in C-PCM": 49.6}]}, {"quantity": "the free energy of the whole reaction with the neutral reagent, between separate molecules with no explicit water at 25 °C, in kJ/mol", "methods_and_checks": ["Each cluster is a free molecule, whose name gives the bond that breaks after a dash, or as atoms 1 and 2 of its SMILES, and one step's rate isn't a film's etch rate. The functionals' values are def2-TZVPD single points by PySCF 2.15.1, in SMD water unless another continuum is named, on B3LYP-D4's structures, which a learned potential proposed, and with B3LYP-D4's vibrations. Any CCSD(T) is Psi4 1.11's DLPNO, with MP2's correction to the basis limit and ωB97M-V's solvation. The separate reactants are the cluster alone, and the etchant with its waters, each at 1 mol/L but for water, which is pure.", "Against eight measured equilibria, ωB97M-V's net reactions are 28 kJ/mol (109%) too favourable for the four in which HF replaces a borate's OH, and 6 (47%) off on average for the rest.", {"for": ["HF"], "about": "Against the NBS tables (Wagman et al., J. Phys. Chem. Ref. Data 11, Suppl. 2, 1982), ωB97M-V in SMD hydrates a lone HF 14 kJ/mol (43%) too weakly, and a water 4 kJ/mol (16%) too strongly, which by itself makes the side with HF too high."}], "members": [{"member": "water", "ωB97M-V": 1.2, "PBE0-D3(BJ)": 1.5, "r²SCAN-D4": 0.1, "LC-ωPBE-D3(BJ)": 3.1, "CCSD(T)": 3.9, "ωB97M-V in C-PCM": 1.9}, {"member": "HF", "ωB97M-V": -18.7, "PBE0-D3(BJ)": -17.5, "r²SCAN-D4": -22.7, "LC-ωPBE-D3(BJ)": -14.8, "CCSD(T)": -18.5, "ωB97M-V in C-PCM": -15.3}, {"member": "H₃PO₄", "ωB97M-V": 23.0, "PBE0-D3(BJ)": 22.6, "r²SCAN-D4": 22.3, "LC-ωPBE-D3(BJ)": 23.1, "CCSD(T)": 23.3, "ωB97M-V in C-PCM": 24.6}, {"member": "H₂SO₄", "ωB97M-V": 39.0, "PBE0-D3(BJ)": 39.7, "r²SCAN-D4": 38.1, "LC-ωPBE-D3(BJ)": 40.2, "CCSD(T)": 40.1, "ωB97M-V in C-PCM": 39.0}, {"member": "HCl", "ωB97M-V": 25.8, "PBE0-D3(BJ)": 21.7, "r²SCAN-D4": 24.2, "LC-ωPBE-D3(BJ)": 26.5, "CCSD(T)": 28.7, "ωB97M-V in C-PCM": 32.4}, {"member": "NH₃", "ωB97M-V": 37.9, "PBE0-D3(BJ)": 36.2, "r²SCAN-D4": 40.1, "LC-ωPBE-D3(BJ)": 36.0, "CCSD(T)": 42.2, "ωB97M-V in C-PCM": 44.7}, {"member": "NH₂OH, by its O", "ωB97M-V": 20.2, "PBE0-D3(BJ)": 22.2, "r²SCAN-D4": 18.4, "LC-ωPBE-D3(BJ)": 24.6, "CCSD(T)": 21.5, "ωB97M-V in C-PCM": 23.7}, {"member": "H₂O₂, keeping its O–O bond", "ωB97M-V": 36.4, "PBE0-D3(BJ)": 38.0, "r²SCAN-D4": 32.7, "LC-ωPBE-D3(BJ)": 41.5, "CCSD(T)": 37.6, "ωB97M-V in C-PCM": 36.3}, {"member": "acetic acid", "ωB97M-V": 34.5, "PBE0-D3(BJ)": 36.5, "r²SCAN-D4": 34.0, "LC-ωPBE-D3(BJ)": 38.0, "CCSD(T)": 35.8, "ωB97M-V in C-PCM": 35.4}], "agreement": {"margin": 4.0, "all methods": {"on_each_member's_sign": {"agree": 8, "disagree": 0, "too_close_to_tell": 1}, "on_each_pair's_order": {"agree": 25, "disagree": 2, "too_close_to_tell": 9}}, "PBE0-D3(BJ) against ωB97M-V": {"on_each_member's_sign": {"agree": 8, "disagree": 0, "too_close_to_tell": 1}, "on_each_pair's_order": {"agree": 27, "disagree": 0, "too_close_to_tell": 9}, "mean_difference": 0.178, "mean_absolute_difference_as_percent_of_the_mean_size": 5.9, "mean_absolute_difference_in_changes_between_members_as_percent_of_their_mean_size": 10.5}, "r²SCAN-D4 against ωB97M-V": {"on_each_member's_sign": {"agree": 8, "disagree": 0, "too_close_to_tell": 1}, "on_each_pair's_order": {"agree": 29, "disagree": 0, "too_close_to_tell": 7}, "mean_difference": -1.34, "mean_absolute_difference_as_percent_of_the_mean_size": 7.0, "mean_absolute_difference_in_changes_between_members_as_percent_of_their_mean_size": 9.7}, "LC-ωPBE-D3(BJ) against ωB97M-V": {"on_each_member's_sign": {"agree": 8, "disagree": 0, "too_close_to_tell": 1}, "on_each_pair's_order": {"agree": 27, "disagree": 0, "too_close_to_tell": 9}, "mean_difference": 2.1, "mean_absolute_difference_as_percent_of_the_mean_size": 9.6, "mean_absolute_difference_in_changes_between_members_as_percent_of_their_mean_size": 12.9}, "CCSD(T) against ωB97M-V": {"on_each_member's_sign": {"agree": 8, "disagree": 0, "too_close_to_tell": 1}, "on_each_pair's_order": {"agree": 29, "disagree": 0, "too_close_to_tell": 7}, "mean_difference": 1.7, "mean_absolute_difference_as_percent_of_the_mean_size": 6.5, "mean_absolute_difference_in_changes_between_members_as_percent_of_their_mean_size": 7.1}, "ωB97M-V in C-PCM against ωB97M-V": {"on_each_member's_sign": {"agree": 8, "disagree": 0, "too_close_to_tell": 1}, "on_each_pair's_order": {"agree": 26, "disagree": 0, "too_close_to_tell": 10}, "mean_difference": 2.6, "mean_absolute_difference_as_percent_of_the_mean_size": 10.0, "mean_absolute_difference_in_changes_between_members_as_percent_of_their_mean_size": 14.4}}}]}